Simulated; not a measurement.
{"formula": "RbYS2", "space_group": "R-3m", "property": "band gap", "method": {"name": "HSE06, without phonons or spin–orbit coupling, but for the values that name the coupling", "program": "dft", "known_error": "In our tests on 150 semiconductors to which it gave 1 to 4 eV, HSE06 missed the measured gap by 0.3 eV on average, and was up to about 1 eV too narrow in ionic ones."}, "notes": ["Coordinates of k are in the reciprocal axes of the conventional cell."], "values": {"band_gap_eV": 3.26, "gap_type": "indirect", "valence_top_at": "Γ", "conduction_bottom_at": "zone-boundary point k = (0, 0.5, 1)", "least_direct_gap_eV": 4.0, "least_direct_gap_at": "zone-boundary point k = (0, 0.5, 1)", "band_gap_with_spin_orbit_eV": 3.23}, "measured": ["The measured optical gap is 4.04 eV, at room temperature, from photoluminescence excitation spectra, on an Eu-doped single crystal, taken here to be of the form with space group R-3m (Jarý et al., Materials, 2015).", "A measured optical gap includes the effect of vibrations, which usually narrow it, by as much as 1 eV in the widest gaps. The exciton's binding lowers it too, and only some calculations include that. It can lie above a calculated one where the gap is indirect or forbidden, or where it is read from a Tauc plot, which depends on the kind of transition that is assumed.", "Measured on RbYS2 (R-3m): band gap 4.04 eV (doped, band edge in photoluminescence excitation)."], "structure": {"cell": {"a": 4.046, "c": 22.828}, "sites": [["Rb", "3a", 0, 0, 0], ["Y", "3b", 0, 0, 0.5], ["S", "6c", 0, 0, 0.2313]], "relaxed_in": "r²SCAN+rVV10", "starting_structure": "a measured one from the Crystallography Open Database"}, "ground_state": {"method": "r²SCAN+rVV10", "program": "dft", "energy_above_hull_meV_per_atom": 0, "band_gap_eV": 2.65, "magnetic_order": "none"}, "notes_on_the_results": {"notes": ["The gap with spin–orbit coupling is HSE06's, less the 0.03 eV that the coupling takes from the gap in r²SCAN on this structure."]}, "run_times": {"this_property": ["HSE06 single point with band energies (4 atoms, 100 k-points, bands at 2 k-points): 12 s on 16 vCPUs (AMD EPYC).", "r²SCAN single point, 2 runs (4 atoms): 4 s (100 k-points) and 6 s (392 k-points) on 4 vCPUs (AMD EPYC).", "r²SCAN single point with band energies, 2 runs (4 atoms, 100 k-points): 4 s (bands at 8 k-points) and 6 s (bands at 68 k-points) on 4 vCPUs (AMD EPYC).", "r²SCAN+SOC single point with band energies (4 atoms, 100 k-points, with a search for the band edges over many further k-points): 6 s on 16 vCPUs (AMD EPYC).", "Together these used 6.1 vCPU-minutes.", "Of these, the runs added for a study of the band edges with spin–orbit coupling (methods run: r²SCAN, r²SCAN+SOC) used 2.9 vCPU-minutes.", "A calculation may also rest on runs that weren't added for it."]}}